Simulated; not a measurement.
{"formula": "Ba3Ru2O7", "space_group": "I4/mmm", "property": "Bader charges", "method": {"name": "r²SCAN, with Bader's analysis of the density", "program": "our DFT code", "known_error": "In our tests on over 100 crystals, our DFT code's and VASP's mean charges of an element differed by 0.01 e in the median, and by about 0.3 e at most, in perchlorates, where our DFT code's match a calculation with all the electrons."}, "notes": ["Sites are numbered by element in the order of the structure's list, and are given only where an element's atoms differ by 0.05 e or more.", "A Bader charge is not an oxidation state: in a salt it's usually smaller, and in an alloy it also counts how the atoms share the space.", "Our own script averages the atoms' charges, and gives any maximum of the density on a bond between two like atoms of a non-metal or metalloid to those atoms.", "Electrons between the atoms, as in an electride, count as an atom's unless the density has a maximum there.", "The remaining notes are on the crystal's structure and ground state.", "Without a U, r²SCAN can turn an insulating oxide or halide with moments into a metal.", "r²SCAN can give a metal moments that are too large, or that the real one lacks, and can choose the wrong order."], "caution": "The crystal's structure or ground state is in some doubt; see the notes after the results.", "structure": {"cell": {"a": 4.032, "c": 21.226}, "sites": [["Ba", "2a", 0, 0, 0], ["Ba", "4e", 0, 0, 0.1833], ["Ru", "4e", 0, 0, 0.4051], ["O", "2b", 0, 0, 0.5], ["O", "4e", 0, 0, 0.3112], ["O", "8g", 0, 0.5, 0.095]], "relaxed_in": "r²SCAN", "starting_structure": "a calculated one, made by putting other elements into a structure from the Materials Project or the Crystallography Open Database and relaxing it with the learned potential PET-OMat"}, "values": {"mean_charges_e": {"Ba": 1.56, "Ru": 1.8, "O": -1.18}, "charges_of_unlike_sites_e": {"O1": -1.14, "O2": -1.25, "O3": -1.16}, "mean_basin_volumes_Å3": {"Ba": 22.0, "Ru": 10.5, "O": 12.2}}, "ground_state": {"method": "r²SCAN", "program": "our DFT code", "energy_above_hull_meV_per_atom": 10, "magnetic_order": "ferromagnetic", "kind_of_order_is_decided_in_this_method": false}, "notes_on_the_results": {"notes": ["The remaining notes are on the crystal's structure and ground state.", "The magnetic order is undecided, since the lowest states are too close to rank with confidence.", "The ground state leaves out spin–orbit coupling, which is strong on Ru, and can change or remove the moments, and with them the order and any gap."]}, "run_times": {"this_property": ["Our DFT code, r²SCAN single point with Bader charges (12 atoms, 576 k-points, spin-polarised): 23 s on 16 vCPUs (AMD EPYC)."]}}